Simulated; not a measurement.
{"formula": "K3(CO3)F", "space_group": "R-3c", "property": "Seebeck coefficient against doping and temperature", "of": {"carriers": "holes"}, "method": {"name": "Boltzmann equation at a constant relaxation time, on r²SCAN's bands with spin–orbit coupling", "program": "The DFT code and BoltzTraP2 26.3.1", "known_error": "In our only tests with gaps over 1 eV in r²SCAN, on three oxides and TiCoSb, whose gaps reach 2.2 eV, it fell short of all 14 measured coefficients, typically by a third."}, "notes": ["BoltzTraP2 interpolated the bands from 48 k-points that symmetry leaves distinct, and misses further points near the edges by about 1 meV.", "Each mass is that of one parabolic band with as many holes and the same conductivity or Seebeck coefficient.", "The values without an axis are for grains of all orientations side by side.", "While one sign of carrier conducts, the coefficient depends on how the relaxation time changes with energy, and not on its length. The second set of values has scattering in proportion to the density of states, which in doped crystals missed measurements by more, nearly always falling short, and sometimes had the wrong sign.", "The highest power factor is sought among the dopings of 10¹⁷ to 10²¹ per cm³ that give the coefficient the carriers' own sign, and leave the Fermi level within 0.5 eV of the gap.", "Doping only moves the Fermi level in the static crystal's bands, which is crude at 10²¹ per cm³. Phonon drag and polarons are left out, and whether the crystal can be so doped or so heated isn't calculated.", "The remaining notes are on the crystal's structure and ground state.", "The gap in r²SCAN is typically 20 to 30% too narrow, by our tests."], "caution": "Some of these results are doubtful; see the notes after them.", "values": {"net_doping_per_cm3": [1e+18, 1e+19, 1e+20, 1e+21], "seebeck_coefficient_microvolt_per_K": {"300 K": [710, 511, 314, 126], "600 K": [772, 573, 375, 174], "900 K": [794, 595, 396, 194]}, "seebeck_coefficient_with_scattering_by_density_of_states_microvolt_per_K": {"300 K": [648, 450, 254, 70], "600 K": [732, 534, 336, 136], "900 K": [766, 568, 369, 167]}, "seebeck_coefficient_by_axis_microvolt_per_K": {"a": {"300 K": [709, 511, 314, 126], "600 K": [771, 572, 374, 173], "900 K": [793, 594, 396, 193]}, "c": {"300 K": [712, 514, 317, 130], "600 K": [776, 578, 379, 180], "900 K": [798, 600, 401, 199]}}, "conductivity_over_relaxation_time_1e18_per_ohm_m_s": {"300 K": [0.0031, 0.031, 0.3, 2.3], "600 K": [0.0013, 0.013, 0.13, 1.1], "900 K": [0.00076, 0.0076, 0.075, 0.67]}, "conductivity_over_relaxation_time_by_axis_1e18_per_ohm_m_s": {"a": {"300 K": [0.0038, 0.038, 0.37, 2.9], "600 K": [0.0016, 0.016, 0.16, 1.4], "900 K": [0.00093, 0.0093, 0.092, 0.82]}, "c": {"300 K": [0.0016, 0.016, 0.15, 1.2], "600 K": [0.00069, 0.0069, 0.068, 0.59], "900 K": [0.00041, 0.0041, 0.041, 0.36]}}, "fermi_level_below_the_valence_band_top_eV": {"300 K": [-0.16, -0.1, -0.04, 0.03], "600 K": [-0.39, -0.27, -0.15, -0.03], "900 K": [-0.63, -0.45, -0.28, -0.09]}, "conductivity_mass_in_electron_masses": {"300 K": [9.1, 9.2, 9.4, 12], "600 K": [22, 22, 22, 26], "900 K": [37, 37, 38, 42]}, "seebeck_mass_in_electron_masses": {"300 K": [5.3, 5.3, 5.3, 4.8], "600 K": [4.3, 4.3, 4.3, 3.8], "900 K": [3.4, 3.4, 3.4, 3.0]}, "highest_power_factor_over_relaxation_time_1e10_W_per_m_K2_s": {"300 K": 4.4, "600 K": 3.4, "900 K": 2.5}, "doping_at_that_power_factor_per_cm3": {"300 K": 5e+20, "600 K": 7e+20, "900 K": 9e+20}, "seebeck_coefficient_at_that_power_factor_microvolt_per_K": {"300 K": 184, "600 K": 202, "900 K": 205}, "gap_of_these_bands_eV": 4.68}, "structure": {"cell": {"a": 7.421, "c": 16.106}, "sites": [["K", "18e", 0.4305, 0, 0.25], ["C", "6a", 0, 0, 0.25], ["O", "18e", 0.8254, 0, 0.25], ["F", "6b", 0, 0, 0]], "relaxed_in": "r²SCAN", "starting_structure": "a measured one from the Crystallography Open Database"}, "ground_state": {"method": "r²SCAN", "program": "dft", "energy_above_hull_meV_per_atom": 3, "magnetic_order": "none"}, "notes_on_the_results": {"notes": ["The holes are so heavy that they may hop rather than move in bands, which the calculation assumes.", "The bands have a gap of 4.68 eV, against a gap of 4.68 eV without spin–orbit coupling.", "Within 0.3 eV of their top, the valence bands have maxima at Γ (one valley) and at the zone-boundary point k = (0, 0, 1.5) (one valley, 0.11 eV lower). Here k is in the reciprocal axes of the conventional cell. Valleys with a barrier of under 15 meV between them count as one."]}, "run_times": {"this_property": ["r²SCAN+SOC single point with band energies, 2 runs (16 atoms, 50 k-points): 14 s (bands at 26 k-points) and 31 s (bands at 46 k-points) on 16 vCPUs (Intel Xeon).", "BoltzTraP2, band interpolation and Boltzmann transport (16 atoms, 3 bands, 48 irreducible k-points): 4 s on 4 vCPUs (AMD EPYC).", "BoltzTraP2, band interpolation and search for valleys (16 atoms, 3 bands, 48 irreducible k-points): 2 s on 4 vCPUs (AMD EPYC).", "Together these used 12 vCPU-minutes."]}}